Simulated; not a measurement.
{"formula": "ZrIn2", "space_group": "I4_1/amd", "property": "phonon-limited electrical resistivity", "method": {"name": "Harmonic phonons and their coupling to the electrons by linear response in r²SCAN, without spin–orbit coupling, and then the Boltzmann equation, whose result our own script scales to the converged plasma energy", "program": "dft", "known_error": "In our tests it gave 0.35 to 1.6 times the measured resistivities of 37 compounds, and typically 0.85 times."}, "notes": ["The mesh of phonons stands for a supercell 13 Å wide. The electrons' smearing of 0.4 eV, with which the phonons were calculated, can hide a weak charge-density wave. For the sums over the Fermi surface, the phonons and their coupling were interpolated onto a much denser mesh.", "The resistivity that is given without an axis is the inverse of the conductivity's mean over directions, the mean free path is a mean too, and the plasma energy a root mean square.", "In our tests on 20 superconductors, λ in r²SCAN was typically 1.5 times the value inferred from experiment."], "values": {"resistivity_300K_microohm_cm": 24, "resistivity_by_axis_300K_microohm_cm": {"a": 22, "c": 29}, "resistivity_rise_300K_percent_per_K": 0.35, "resistivity_77K_microohm_cm": 4.2, "resistivity_of_8nm_wire_along_best_of_three_axes_300K_microohm_cm": 48, "current_weighted_mean_free_path_300K_nm": 11, "drude_lifetime_300K_fs": 17, "electronic_thermal_conductivity_by_wiedemann_franz_300K_W_per_m_K": 31, "plasma_energy_eV": 3.5, "plasma_energy_by_axis_eV": {"a": 3.7, "c": 3.2}, "root_mean_square_fermi_speed_1e6_m_per_s": 0.59, "states_of_both_spins_at_fermi_level_per_eV_per_atom": 0.3, "electron_phonon_coupling_lambda": 0.23, "transport_electron_phonon_coupling": 0.25, "phonon_energy_below_which_half_of_the_transport_coupling_lies_meV": 14, "phonon_energy_below_which_half_of_the_resistivity_at_77K_lies_meV": 13}, "structure": {"origin_choice": 2, "cell": {"a": 4.406, "c": 27.369}, "sites": [["Zr", "8e", 0, 0.25, 0.2979], ["In", "8e", 0, 0.25, 0.1246], ["In", "8e", 0, 0.25, 0.787]], "relaxed_in": "r²SCAN", "starting_structure": "a calculated one from the Materials Project"}, "ground_state": {"method": "r²SCAN", "program": "dft", "energy_above_hull_meV_per_atom": 0, "magnetic_order": "none"}, "notes_on_the_results": {"notes": ["In μΩ cm, the resistivity is 1207 times the transport coupling, λ_tr, over the square of the plasma energy in eV, times 0.97 for how fully 300 K excites the phonons, and times 1.02 for the rest: the current favours the states that scatter least, and the bands change within kT of the Fermi level. The rise with temperature and the value at 77 K are by Ziman's formula, which at 77 K lay 10 to 80% above the full Boltzmann equation in our tests.", "The wire is a square one along a, the best of three directions at right angles, whose walls scatter every electron diffusely. Wires in other directions may differ: in our two tests on cubic metals, they gave up to 7% more in NiAl, and about twice as much in ReO₃.", "The mean free path isn't scaled to the converged plasma energy, and its convergence with the mesh for the Fermi surface wasn't checked. With an eighth of the points on the mesh for the Fermi surface, the resistivity comes out 7% higher, and changes by up to 7% along single directions, and the wire's differs by 8%. That is usually mostly the coarser mesh's own error, and no error bar. The full mesh's density of states is within 3% of the converged one. The phonons' own mesh wasn't refined. The phonons were calculated directly at none of the wavevectors that would double the primitive cell, so an instability there could be missed."]}, "run_times": {"this_property": ["r²SCAN single point, 2 runs (12 atoms): 8 s (49 k-points) and 19 s (324 k-points) on 4 vCPUs (AMD EPYC).", "r²SCAN relaxation (12 atoms, 144 k-points, 3 steps): 8 s on 16 vCPUs (AMD EPYC).", "r²SCAN DFPT electron–phonon coupling with its ground state, Boltzmann resistivity and Eliashberg equations (12 atoms, 243 k-points, 9-point q-mesh, 1,944-point fine k- and q-mesh): 2.5 h on 60 vCPUs (Intel Xeon).", "Together these used 152 vCPU-hours."]}}